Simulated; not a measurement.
{"formula": "Ag2Al2Se3S", "space_group": "C2", "property": "point defect", "of": {"defect": "Si on Al's site"}, "method": {"name": "HSE06 supercell at one k-point, with the atoms held where r²SCAN left them after a search in PBEsol, and corrected for its size", "program": "VASP 6.6.1, with our DFT code for the band gap and the permittivities, and pydefect 0.10.1 for the correction", "known_error": "Twenty donors' levels were 0.13 eV from measured ones on average, but the eight deeper than 0.1 eV were 0.3 off and the worst 1.2."}, "notes": ["Charges from +1 to −1 were calculated, in a supercell of 48 atoms whose images lie 10.9 Å apart. There, at one mean-value k-point, away from Γ, VASP relaxed twelve defect structures with PBEsol, and then, with r²SCAN, the best at each charge that the defect held. A relaxation stops, often at its first step in the second functional, once it is predicted to gain under 4 meV more in the first or 8 meV in the second, and that gain is counted. One that runs out of steps may have up to 50 meV left. The size correction (after Kumagai and Oba) uses a static permittivity of 8.0 to 8.5 by axis.", "Only the nearest neighbours are listed, so longer bonds may be left out.", "The remaining notes are on the crystal's structure and ground state.", "r²SCAN puts Cu's and Ag's filled d levels too high, so such a compound's gap is typically 0.6 to 1.1 eV too narrow, and can close."], "caution": "Some of these results are doubtful; see the notes after them.", "structure": {"cell": {"a": 12.223, "b": 5.982, "c": 5.883, "beta": 118.28}, "sites": [["Ag", "4c", 0.1158, 0, 0.8415], ["Al", "4c", 0.1233, 0.489, 0.3775], ["Se", "2a", 0, 0.7069, 0], ["Se", "4c", 0.2539, 0.7348, 0.7204], ["S", "2b", 0, 0.296, 0.5]], "relaxed_in": "r²SCAN", "starting_structure": "a calculated one from the Open Quantum Materials Database"}, "values": {"host_band_gap_eV": 2.5, "stable_charges": null, "transition_levels": [{"charges": "+1/-1", "above_valence_band_eV": null, "below_conduction_band_eV": null}]}, "ground_state": {"method": "r²SCAN", "program": "our DFT code", "energy_above_hull_meV_per_atom": 3, "magnetic_order": "none"}, "notes_on_the_results": {"notes": ["VASP then ran HSE06 on four of the defect's structures and on the perfect cell, with the atoms held. Those are the states that were stable in r²SCAN or might become so, and the hybrid hasn't tested any other charge. The valence-band top is the perfect cell's highest level, moved by r²SCAN's step from its k-point to the true top, and the gap of 2.5 eV is HSE06's by our DFT code.", "As the Fermi level rises through the gap, the defect's charge seems to go from +1 to −1. (+1/−1) isn't settled: at a charge of 0, the study in r²SCAN, with self-interaction taken out, traps its electron, and the hybrid binds it less than that study does, and by under 0.6 eV if at all, on a structure from that study. Whatever that state's energy, the charges +1 and −1 cross 2.33 eV above the valence-band top and 0.17 eV below the conduction-band bottom, so the donor level is at least that deep. The charge of −1 may not be stable at all, since the state at a charge of 0 may lie lower.", "Counting from the valence-band top, the study from r²SCAN's energies, in the same gap, has (+1/0) at 2.18 eV; (0/−1) at 2.32 eV. That study's energy at a charge of 0 isn't plain r²SCAN's, whose self-interaction tends to spread a carrier. The trapped electron's energy is taken from its orbital, as calculated in the same structure without that carrier. Not all of that study's levels are settled.", "At a charge of +1, it has 1 S at 2.17 Å and 3 Se at 2.31 Å, where Al had 1 S at 2.27 Å and 3 Se at 2.39 Å. At a charge of −1, it has 1 S at 2.31 Å, 2 Se at 2.47 Å and 1 Ag at 2.80 Å, where Al had 1 S at 2.27 Å and 3 Se at 2.39 Å (of which 1 Se is now 3.82 Å away), and lies 1.6 Å off the site.", "With self-interaction taken out, the study in r²SCAN traps an electron 0.32 eV from the conduction-band bottom, at a charge of 0. Methods can differ by half an eV or more on such a carrier, even on one structure.", "These further numbers aren't settled. A state at a charge of 0 isn't counted, since a carrier is bound less than in r²SCAN with its self-interaction taken out. If it is counted, then by HSE06's own states, at +1, 0 and −1, (+1/0) lies 0.03 eV inside the conduction band.", "HSE06 often makes so wide a gap too narrow, by a few tenths of an eV or, in the widest, by over 2 eV, so levels may lie further from one edge or both than is given, and one just inside the true gap may be missed."]}, "run_times": {"this_property": ["Our DFT code, r²SCAN single point (8 atoms, 60 k-points): 11 s on 4 vCPUs (AMD EPYC).", "Our DFT code, HSE06 single point with band energies (8 atoms, 60 k-points, bands at 3 k-points): 76 s on 16 vCPUs (AMD EPYC).", "Our DFT code, r²SCAN single point with band energies (8 atoms, 5×5×5 k-mesh, bands at 4 k-points): 15 s on 4 vCPUs (AMD EPYC).", "Our DFT code, r²SCAN DFPT Γ-point phonons, permittivity and Born charges with their ground state (8 atoms, 75 k-points, further k-points of its own for the field's response): 47 s on 16 vCPUs (AMD EPYC).", "pydefect, finite-size charge corrections, 19 runs: 2 to 4 s each on 4 vCPUs (AMD EPYC), summing to 52 s.", "Its runs, timed or not, include those on the perfect crystal, and the semilocal search for the defect's structures."]}}